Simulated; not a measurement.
{"formula": "CaMn7O12", "space_group": "Im-3", "property": "electric field gradients and quadrupole couplings", "method": {"name": "r²SCAN+U (U = 1.7 eV on Mn)", "program": "dft", "known_error": "In our tests on 74 crystals, none a known magnet or with a U, 83 quadrupole couplings lay typically 10% from the measured ones, but small ones can be far off, and in four salts with nearly degenerate d orbitals Fe's Mössbauer splittings were mostly 1.6 to 3 times too large."}, "notes": ["The gradients are for atoms at rest. Vzz is the tensor's principal value of largest size. A coupling is the size of eQVzz/h, for the isotope's tabulated quadrupole moment Q (Stone, IAEA, INDC(NDS)-0833, 2021). A site's number counts its element's sites in the structure's order.", "The gradients are those of the magnetic state, whose order, uneven filling of the orbitals or slight distortion can give a site a gradient or an asymmetry that the structure's symmetry forbids. Where it makes a site's atoms differ, the largest is given. An NQR line leaves out the hyperfine field of that order, which would split it.", "The remaining notes are on the crystal's structure and ground state.", "r²SCAN+U can choose the wrong magnetic order, or give one to a crystal that really has none."], "caution": "Some of these results are doubtful; see the notes after them.", "values": {"sites": {"Ca": {"Vzz_1e21_V_per_m2": 0.0}, "Mn1": {"Vzz_1e21_V_per_m2": 9.95, "asymmetry": 0.22, "Vzz_axis": "along ⟨100⟩", "isotope": "55Mn", "quadrupole_coupling_size_MHz": 79.4, "highest_NQR_line_MHz": 23.6}, "Mn2": {"Vzz_1e21_V_per_m2": -0.31, "asymmetry": 0.0, "Vzz_axis": "along ⟨111⟩", "isotope": "55Mn", "quadrupole_coupling_size_MHz": 2.45, "highest_NQR_line_MHz": 0.736}, "O": {"Vzz_1e21_V_per_m2": -7.85, "asymmetry": 0.59, "isotope": "17O", "quadrupole_coupling_size_MHz": 4.86, "highest_NQR_line_MHz": 1.38}}}, "structure": {"cell": {"a": 7.388}, "sites": [["Ca", "2a", 0, 0, 0], ["Mn", "6b", 0, 0.5, 0.5], ["Mn", "8c", 0.25, 0.25, 0.25], ["O", "24g", 0, 0.1783, 0.309]], "relaxed_in": "r²SCAN+U (U = 1.7 eV on Mn)", "starting_structure": "a calculated one from the Materials Project"}, "ground_state": {"method": "r²SCAN+U", "program": "dft", "energy_above_hull_meV_per_atom": 0, "magnetic_order": "ferromagnetic", "kind_of_order_is_decided_in_this_method": false}, "notes_on_the_results": {"notes": ["By Löwdin's projections, Mn1's d orbitals hold 5.02 electrons, and dxy + dx²−y² − (dxz + dyz)/2 − dz² is −0.22, with z along the axis of Vzz; Mn2's d orbitals hold 5.01 electrons, and dxy + dx²−y² − (dxz + dyz)/2 − dz² is −0.03, with z along the axis of Vzz. These counts move charge from anions to cations, so they compare only between sites with like neighbours, and to about 0.03 electron. A positive imbalance makes Vzz more positive, but uneven p orbitals, which aren't counted, often outweigh it.", "At O, a coarser mesh of k-points may change the gradient by up to a quarter, or by 0.04 × 10²¹ V/m² where it is small.", "The remaining notes are on the crystal's structure and ground state.", "The Mn ions lie on a symmetry axis and, by a rough count from the net moment, may have their d level partly filled, and no run started from a Jahn–Teller distortion that alternates from ion to ion. So r²SCAN+U could have missed a gap that needs such a distortion, or an order of the orbitals or charges.", "The electrons with a U may settle in several states, and this is the lowest that a search found in this cell.", "The ground state's Fermi level lies about 1.0 eV above a gap of about 0.5 eV, with 3 electrons between them for every 20 atoms.", "The crystal comes out as a metal with its U, which suits insulators: a U favours moments, and an order of charges or orbitals that would open a gap can be missed."]}, "run_times": {"this_property": ["r²SCAN+U single point with electric field gradients, 2 runs (20 atoms, spin-polarised): 13 s (8×8×8 k-mesh) and 20 s (864 k-points) on 16 vCPUs (AMD EPYC).", "r²SCAN+U single point (20 atoms, 8×8×8 k-mesh, spin-polarised): 19 s on 16 vCPUs (AMD EPYC).", "Together these used 14 vCPU-minutes."]}}